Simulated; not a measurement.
{"formula": "WSe2", "space_group": "P6_3/mmc", "property": "point defect", "of": {"defect": "Ta on W's site"}, "method": {"name": "r²SCAN+rVV10 supercell at one k-point, searched from several starting structures in PBEsol, corrected for its size, and set against HSE06's band edges, with the energies of the states that are stable or nearly so from a larger supercell of 114 atoms", "program": "VASP 6.6.1, with our DFT code for the band edges and the permittivity, and pydefect 0.10.1 for the correction", "known_error": "Twenty-four acceptors' levels were 0.26 eV from measured ones on average, and mostly too deep; formation energies were 0.5 eV off for Schottky and Frenkel pairs, nearly all in halides, and a like calculation of neutral oxygen vacancies was 0.8 eV off; those tests had no larger supercell, with which 21 acceptors' error fell from 0.22 to 0.16 eV."}, "notes": ["Charges from +1 to −1 were calculated, in a supercell of 54 atoms whose images lie 9.9 Å apart. There, at one mean-value k-point, away from Γ, VASP relaxed ten defect structures with PBEsol, and then, with r²SCAN+rVV10, the best at each charge that the defect held. A relaxation stops, often at its first step in the second functional, once it is predicted to gain under 4 meV more in the first or 8 meV in the second, and that gain is counted. One that runs out of steps may have up to 50 meV left. The size correction (after Kumagai and Oba) uses a static permittivity of 6.4 to 14.6 by axis.", "Where Ta has a partly filled d or f shell, its levels are less sure, since r²SCAN misplaces such a shell.", "Only the nearest neighbours are listed, so longer bonds may be left out.", "The remaining notes are on the crystal's structure and ground state.", "The gap in r²SCAN+rVV10 is typically 20 to 30% too narrow, by our tests."], "caution": "Some of these results are doubtful; see the notes after them.", "structure": {"cell": {"a": 3.3, "c": 13.149}, "sites": [["W", "2c", "1/3", "2/3", 0.25], ["Se", "4f", "1/3", "2/3", 0.6233]], "relaxed_in": "r²SCAN+rVV10", "starting_structure": "a measured one from the Crystallography Open Database"}, "values": {"host_band_gap_eV": 1.5, "stable_charges": [0, -1], "transition_levels": [{"charges": "0/-1", "above_valence_band_eV": 0.09, "below_conduction_band_eV": 1.41, "kind": "shallow acceptor"}], "formation_energy_with_fermi_level_at_valence_band_top_eV": {"0": 0.25, "-1": 0.34}, "formation_energy_with_fermi_level_in_mid_gap_eV": -0.41, "growth_for_these_energies": {"favours_the_defect": "most", "chemical_potentials_from_elements_at_0_K_eV": {"Ta": -0.97, "W": 0.0}, "in_equilibrium_with": ["solid TaWSe₄ from our own calculations"]}}, "ground_state": {"method": "r²SCAN+rVV10", "program": "our DFT code", "energy_above_hull_meV_per_atom": 0, "magnetic_order": "none"}, "notes_on_the_results": {"notes": ["Aligned by the mean electrostatic potential, HSE06's valence-band top lies 0.18 eV below r²SCAN+rVV10's, and its conduction-band bottom 0.20 eV above r²SCAN+rVV10's, whose gap is 1.12 eV with the supercell's settings. These values leave out spin–orbit coupling, which narrows the ground state's gap by 0.08 eV. Unless it is said below, a deep level stays put while those edges move, so its depth changes by that edge's shift.", "With r²SCAN+rVV10, VASP also relaxed the states that are stable or nearly so in a larger supercell, of 114 atoms whose images lie 14.4 Å apart, and corrected them likewise. That changed their energies by −0.05 eV at +1, −0.05 eV at 0 and −0.06 eV at −1. The results include those changes, while the structures and any other state's energy are the first cell's. Counting from the valence-band top, the first cell alone gave (0/−1) shallow, about 0.093 eV from the valence-band top by a hydrogen-like model.", "The level (0/−1) is shallow: no deeper state of its hole was found by a search that began in PBEsol, and a hydrogen-like model with a calculated band mass of 0.84 free-electron masses binds it by roughly 0.093 eV.", "At a charge of −1, it has 6 Se at 2.56 Å, where W had 6 Se at 2.53 Å.", "With the Fermi level at the valence-band top, the formation energy is 0.48 eV at a charge of +1. By these runs that charge is never stable, and in a larger cell the defect may not keep it.", "With the Fermi level less than 1.16 eV below the conduction-band bottom its energy is below zero, so it would form until it had pushed the Fermi level back."]}, "run_times": {"this_property": ["Our DFT code, r²SCAN single point, 2 runs (6 atoms): 4 s (363 k-points) and 6 s (98 k-points) on 4 vCPUs.", "Our DFT code, r²SCAN single point with band energies, 3 runs (6 atoms): from 4 s (98 k-points, bands at 27 k-points) to 15 s (243 k-points, bands at 4 k-points) on 4 vCPUs, summing to 28 s.", "Our DFT code, HSE06 single point with band energies (6 atoms, 128 k-points, bands at 3 k-points): 21 s on 16 vCPUs (AMD EPYC).", "Our DFT code, r²SCAN DFPT Γ-point phonons, permittivity and Born charges with their ground state (6 atoms, 128 k-points, 128-point k-mesh for the density and further k-points of its own for the field's response): 44 s on 4 vCPUs (AMD EPYC 9R45).", "pydefect, finite-size charge corrections, 12 runs: 2 s each on 4 vCPUs (Intel Xeon), summing to 24 s.", "Its runs, timed or not, include those on the perfect crystal, and any on an element, but not those behind its hull of competing phases."]}}